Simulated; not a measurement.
{"formula": "SrSe", "space_group": "Fm-3m", "property": "the electronic and static permittivities, Born charges and optical vibrations at Γ", "method": {"name": "the dielectric response, starting from the crystal as relaxed in BLYP", "program": "our DFT code", "run_in": "BLYP", "as_run": ["Our DFT code calculated the response to a field and the vibrations at Γ by perturbation theory in BLYP, for the relaxed crystal. The k-mesh may be coarse for the vibrations. It wasn't refined further, since a small error in their forces would change the static permittivity by under 4%."], "by_quantity": ["birefringence: BLYP, of the electrons alone, at long wavelengths; in size", "refractive index: BLYP, of the electrons alone, at long wavelengths"], "in_general": "Perturbation theory gives the electronic permittivity and, except in most magnets, the Born charges. Where it can't take the ground state's functional, another stands in. Harmonic vibrations give the ions' part. Against measurements, r²SCAN's electronic permittivity was typically 5% off (HSE06's 2%), at worst 31% high or 66% low, and the top frequency 3%. Across 120 crystals, r²SCAN's static permittivity was typically 4% off below 20, and 21% above. Our DFT code gives the electrons' response and force constants. A repeat uses VASP. Our own scripts take slopes where runs give only forces or Berry phases, impose symmetry and sum rules, find the modes, and apply Gonze and Lee's formulas."}, "notes": ["Our DFT code calculated the response to a field and the vibrations at Γ by perturbation theory in BLYP, for the relaxed crystal. The k-mesh may be coarse for the vibrations. It wasn't refined further, since a small error in their forces would change the static permittivity by under 4%."], "structure": {"cell": {"a": 6.392}, "sites": [["Sr", "4a", 0, 0, 0], ["Se", "4b", 0.5, 0.5, 0.5]], "relaxed_in": "BLYP", "starting_structure": "a measured one from the Crystallography Open Database"}, "values": {"electronic_permittivity": 4.92, "static_permittivity": 12.6, "refractive_index": 2.218, "birefringence": 0, "lowest_optical_vibration_at_Γ_in_cm⁻¹": 117, "highest_vibration_at_Γ_without_the_longitudinal_shift_in_cm⁻¹": 117, "highest_vibration_at_Γ_with_the_longitudinal_shift_in_cm⁻¹": 188}, "notes_on_the_results": {"notes": ["Electronic permittivity ε∞, with the ions held: 4.92. Well below the gap and above the vibrations, the mean gives a refractive index of 2.218.", "Born charges in e, as means over directions: Sr +2.42, Se −2.42.", "Static permittivity, with the ions free and the cell held: 12.6. The ions' part comes from the vibration at 117 cm⁻¹, whose kinetic energy is 53% Se and 47% Sr.", "Optical vibrations at Γ, without the longitudinal shift, in cm⁻¹: 117* (×3). Those marked * are infrared-active. With the field that a long polar wave brings, the highest frequency in any direction is 188 cm⁻¹."]}, "run_times": {"this_calculation": ["Our DFT code, BLYP DFPT Γ-point phonons, permittivity and Born charges with their ground state (2 atoms, 6×6×6 k-mesh, 6×6×6 k-mesh for the field's response in a reduced basis): 11 s on 4 vCPUs (Intel Xeon)."]}}